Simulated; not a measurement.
{"formula": "CuCrZrSe4", "space_group": "Imma", "property": "Bader charges", "method": {"name": "r²SCAN, with Bader's analysis of the density", "program": "our DFT code", "known_error": "In our tests on over 100 crystals, our DFT code's and VASP's mean charges of an element differed by 0.01 e in the median, and by about 0.3 e at most, in perchlorates, where our DFT code's match a calculation with all the electrons."}, "notes": ["Sites are numbered by element in the order of the structure's list, and are given only where an element's atoms differ by 0.05 e or more.", "A Bader charge is not an oxidation state: in a salt it's usually smaller, and in an alloy it also counts how the atoms share the space.", "Our own script averages the atoms' charges, and gives any maximum of the density on a bond between two like atoms of a non-metal or metalloid to those atoms.", "The remaining notes are on the crystal's structure and ground state.", "r²SCAN can choose the wrong magnetic order, or give one to a crystal that really has none."], "caution": "The crystal's structure or ground state is in some doubt; see the notes after the results.", "values": {"mean_charges_e": {"Cu": 0.49, "Cr": 1.27, "Zr": 2.04, "Se": -0.95}, "charges_of_unlike_sites_e": {"Se1": -0.98, "Se2": -0.92}, "mean_basin_volumes_Å3": {"Cu": 15.3, "Cr": 11.0, "Zr": 13.3, "Se": 28.4}}, "structure": {"cell": {"a": 7.565, "b": 7.607, "c": 10.658}, "sites": [["Cu", "4e", 0, 0.25, 0.6206], ["Cr", "4a", 0, 0, 0], ["Zr", "4c", 0.25, 0.25, 0.25], ["Se", "8h", 0, -0.0004, 0.7577], ["Se", "8i", 0.2306, 0.25, 0.9985]], "relaxed_in": "r²SCAN", "starting_structure": "a calculated one from the Materials Project"}, "ground_state": {"method": "r²SCAN", "program": "our DFT code", "energy_above_hull_meV_per_atom": 9, "magnetic_order": "antiferromagnetic"}, "notes_on_the_results": {"notes": ["The remaining notes are on the crystal's structure and ground state.", "Calculated moments can open a gap as narrow as this crystal's in one that is really a metal, as r²SCAN's do in TaSe₂, though a real gap may also be wider."]}, "run_times": {"this_property": ["Our DFT code, r²SCAN single point with Bader charges (28 atoms, 150 k-points, spin-polarised): 2.4 min on 16 vCPUs (AMD EPYC)."]}}